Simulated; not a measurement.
{"formula": "Sr3SiCl2", "space_group": "Immm", "property": "spin–orbit splittings at the band edges", "method": {"name": "r²SCAN with spin–orbit coupling", "program": "dft", "known_error": "In our tests on 11 semiconductors with no atom heavier than tellurium, r²SCAN's split-off energies were typically 5% under the measured ones (in Carrier and Wei, arXiv:cond-mat/0403409), while its gaps are usually too narrow, and its spin splittings have had only one test against measurement (Sakano et al., arXiv:1205.3005)."}, "notes": ["The bands, and so the gap, were made self-consistent with spin–orbit coupling, with no atom moved.", "The crystal has an inversion, which with time reversal keeps every level twofold, so no band's spins are split.", "Coordinates of k are in the reciprocal axes of the conventional cell."], "caution": "The crystal's structure or ground state is in some doubt; see the notes after the results.", "values": {"r²SCAN_gap_without_the_coupling_eV": 0.1, "r²SCAN_gap_with_the_coupling_eV": 0.1, "valence_top_at": "Γ", "conduction_bottom_at": "zone-boundary point k = (0, 0, 1)", "valence_spin_splitting_meV": 0, "valence_spin_splitting_coefficient_α_eV_Å": 0, "conduction_spin_splitting_meV": 0, "conduction_spin_splitting_coefficient_α_eV_Å": 0}, "structure": {"cell": {"a": 4.531, "b": 6.138, "c": 13.209}, "sites": [["Sr", "2a", 0, 0, 0], ["Sr", "4i", 0, 0, 0.3466], ["Si", "2d", 0.5, 0, 0.5], ["Cl", "4j", 0.5, 0, 0.1732]], "relaxed_in": "r²SCAN+rVV10", "starting_structure": "a calculated one, made by putting other elements into a structure from the Materials Project or the Crystallography Open Database and relaxing it with the learned potential PET-OMat"}, "ground_state": {"method": "r²SCAN+rVV10", "program": "dft", "energy_above_hull_meV_per_atom": 32, "magnetic_order": "none"}, "notes_on_the_results": {"notes": ["Without the coupling, neither edge is a threefold level that lies clear of the other bands, so no split-off energy is given.", "The remaining notes are on the crystal's structure and ground state.", "In r²SCAN+rVV10, a gap as narrow as this crystal's is often half the real one, or less."]}, "run_times": {"this_property": ["r²SCAN single point, 2 runs (6 atoms): 6 s (48 k-points) and 21 s (480 k-points) on 4 vCPUs (Intel Xeon).", "r²SCAN single point with band energies (6 atoms, 243 k-points, bands at 220 k-points): 6 s on 16 vCPUs (Intel Xeon).", "r²SCAN single point with band energies, 2 runs (6 atoms, 243 k-points): 17 s (bands at 11 k-points) and 24 s (bands at 17 k-points) on 4 vCPUs (Intel Xeon).", "r²SCAN+SOC single point with band energies (6 atoms, 144 k-points, with a search for the band edges over many further k-points): 10 s on 16 vCPUs (Intel Xeon).", "Together these used 8.8 vCPU-minutes."]}}